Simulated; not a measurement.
{"formula": "CsCu3S2", "space_group": "P-3m1", "property": "effective masses", "method": {"name": "r²SCAN+rVV10 without spin–orbit coupling or phonons, as the bare bands' conductivity masses, averaged over each edge's carriers at 300 K", "program": "The DFT code and BoltzTraP2 26.3.1", "known_error": "In our tests against HSE06 with spin–orbit coupling, r²SCAN's mean masses were 8% off for the electrons of 12 semiconductors and 13% off for the holes of nine, which were mostly too light."}, "notes": ["A carrier's mass is the harmonic mean over directions.", "The distance to the next band is the least at one k-point, among the states within 0.1 eV of the edge.", "Spin–orbit coupling splits a degenerate valence top, and can make the holes' density-of-states mass lighter.", "The remaining notes are on the crystal's structure and ground state.", "r²SCAN+rVV10 puts Cu's and Ag's filled d levels too high, so such a compound's gap is typically 0.6 to 1.1 eV too narrow, and can close."], "structure": {"cell": {"a": 5.278, "c": 6.517}, "sites": [["Cs", "1a", 0, 0, 0], ["Cu", "3f", 0.5, 0, 0.5], ["S", "2d", "1/3", "2/3", 0.2657]], "relaxed_in": "r²SCAN+rVV10", "starting_structure": "a calculated one from the Materials Project"}, "values": {"electron_mass_mₑ": 0.45, "electron_masses_by_direction_mₑ": {"in the ab plane": 0.39, "along c": 0.67}, "electron_density_of_states_mass_mₑ": 1.2, "effective_density_of_conduction_states_at_300_K_per_cm3": 3.5e+19, "conduction_bottom_at": "M", "distance_to_the_next_conduction_band_eV": 1.67, "hole_mass_mₑ": 0.92, "hole_masses_by_direction_mₑ": {"in the ab plane": 0.71, "along c": 2.2}, "hole_density_of_states_mass_mₑ": 1.5, "effective_density_of_valence_states_at_300_K_per_cm3": 4.8e+19, "valence_top_at": "A", "distance_to_the_next_valence_band_eV": 0.0}, "ground_state": {"method": "r²SCAN+rVV10", "program": "dft", "energy_above_hull_meV_per_atom": 15, "magnetic_order": "none"}, "notes_on_the_results": {"notes": ["Two bands meet at the valence top."]}, "run_times": {"this_property": ["r²SCAN+rVV10 single point with band energies (6 atoms, 72 k-points, bands at 55 k-points): 8 s on 4 vCPUs (AMD EPYC).", "r²SCAN+rVV10 single point with band energies, 4 runs (6 atoms, 72 k-points): from 6 s (bands at 247 k-points) to 9 s (bands at 320 k-points) on 16 vCPUs (AMD EPYC), summing to 31 s.", "BoltzTraP2, band interpolation and Boltzmann transport (6 atoms, 3 bands, 472 irreducible k-points): 8 s on 4 vCPUs (AMD EPYC).", "Together these used 9.3 vCPU-minutes."]}}